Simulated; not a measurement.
{"formula": "C12H10Cl2N2O4Pd", "space_group": "P-1", "property": "band gap under pressure", "method": {"name": "r²SCAN+rVV10, from cells of slightly less and more volume with the shape and atoms relaxed, at 0 K", "program": "dft", "known_error": "In our tests of r²SCAN on nine mostly stiff crystals without moments, the gap's dE/d ln V was on average 1.0 eV from the measured one and its dE/dP 7 meV per GPa, though a soft crystal's error per GPa can be many times that."}, "notes": ["Its molecules, chains or layers are only weakly bound to one another, so the modulus, and any slope per GPa, is rough."], "caution": "The crystal's structure or ground state is in some doubt; see the notes after the results.", "structure": {"cell": {"a": 3.773, "b": 7.52, "c": 12.157, "alpha": 75.25, "beta": 91.82, "gamma": 80.61}, "sites": [["N", "2i", 0.0292, 0.9025, 0.8602], ["H", "2i", -0.0193, 0.5035, 0.7919], ["H", "2i", 0.1405, 0.339, 0.0535], ["H", "2i", 0.185, 0.1402, 0.7622], ["H", "2i", 0.3208, 1.0033, 0.5974], ["H", "2i", 0.3495, 0.4056, 0.5602], ["Pd", "1a", 0, 0, 0], ["C", "2i", 0.0368, 0.27, 0.1321], ["C", "2i", 0.0292, 0.6446, 0.7807], ["C", "2i", 0.1426, 1.0008, 0.7632], ["C", "2i", 0.1687, 0.7404, 0.6831], ["C", "2i", 0.2162, 0.9237, 0.6727], ["C", "2i", 0.2925, 0.6431, 0.5958], ["O", "2i", 0.2237, 0.4733, 0.6144], ["O", "2i", 0.4579, 0.7163, 0.5154], ["Cl", "2i", 0.3806, 0.7313, 0.1023]], "relaxed_in": "r²SCAN+rVV10", "starting_structure": "a measured one from the Crystallography Open Database"}, "values": {"gap_slope_with_pressure_meV_per_GPa": -161, "gap_slope_with_log_volume_eV": 1.95, "least_direct_gap_slope_with_log_volume_eV": 1.33, "hydrostatic_bulk_modulus_GPa": 12.1}, "ground_state": {"method": "r²SCAN+rVV10", "program": "dft", "energy_above_hull_meV_per_atom": 204, "band_gap_eV": 1.56, "magnetic_order": "none"}, "notes_on_the_results": {"notes": ["With 2% less and more volume (steps of 0.02 in ln V), and the shape and atoms relaxed, the pressure changes by +0.27 and −0.22 GPa, which is a bulk modulus of 12.1 GPa. Each 1% of volume changes a by 0.51%, b by 0.06% and c by 0.33%, and the angles too.", "The r²SCAN+rVV10 gap changes by −39 meV when squeezed and by +39 meV when stretched, so dE/d ln V is 1.95 eV and dE/dP is −161.2 meV per GPa.", "The least direct gap changes by −26 meV when squeezed and by +27 meV when stretched, so its dE/d ln V is 1.33 eV and its dE/dP is −110.1 meV per GPa.", "The remaining notes are on the crystal's structure and ground state.", "Its volume ends 7% smaller than in the measured structure from which it began. The calculation leaves out thermal and zero-point expansion.", "In our tests on crystals of molecules, so narrow a gap in r²SCAN+rVV10 was typically 25 to 40% narrower than HSE06's."]}, "run_times": {"this_property": ["r²SCAN+rVV10 relaxation in a fixed cell, 11 runs (31 atoms, 150 k-points): from 13 s (1 step) to 69 s (8 steps) on 16 vCPUs, summing to 7.3 min.", "r²SCAN+rVV10 single point with band energies, 3 runs (31 atoms): from 7 s (36 k-points, bands at 62 k-points) to 11 s (30 k-points, bands at 40 k-points) on 16 vCPUs, summing to 25 s.", "Together these used 2.0 vCPU-hours."]}}